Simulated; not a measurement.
{"formula": "CsAgCdBr4", "space_group": "P2_1/m", "property": "effective masses", "method": {"name": "r²SCAN+rVV10 without spin–orbit coupling or phonons, as the bare bands' conductivity masses, averaged over each edge's carriers at 300 K", "program": "The DFT code and BoltzTraP2 26.3.1", "known_error": "In our tests against HSE06 with spin–orbit coupling, r²SCAN's mean masses were 8% off for the electrons of 12 semiconductors and 13% off for the holes of nine, which were mostly too light."}, "notes": ["A carrier's mass is the harmonic mean over directions.", "The distance to the next band is the least at one k-point, among the states within 0.1 eV of the edge.", "Values are capped at 50 mₑ. A heavier mass is only rough, and the interpolation's noise can make it far too light.", "Coordinates of k are in the reciprocal axes of the conventional cell.", "The remaining notes are on the crystal's structure and ground state.", "r²SCAN+rVV10 puts Cu's and Ag's filled d levels too high, so such a compound's gap is typically 1 to 2 eV too narrow, and can close."], "structure": {"cell": {"a": 6.621, "b": 7.529, "c": 9.681, "beta": 105.66}, "sites": [["Cs", "2e", 0.2406, 0.25, 0.0618], ["Ag", "2e", 0.1387, 0.25, 0.511], ["Cd", "2e", 0.7823, 0.25, 0.6685], ["Br", "2e", 0.4959, 0.25, 0.4309], ["Br", "2e", 0.6684, 0.25, 0.9042], ["Br", "4f", 0.0719, -0.0045, 0.7096]], "relaxed_in": "r²SCAN+rVV10", "starting_structure": "a calculated one from the Alexandria database"}, "values": {"electron_mass_mₑ": 0.37, "electron_masses_by_direction_mₑ": {"along b": 0.35, "at 19° from the normal to the ab plane": 0.36, "at 19° from a": 0.42}, "electron_density_of_states_mass_mₑ": 0.36, "effective_density_of_conduction_states_at_300_K_per_cm3": 5.5e+18, "conduction_bottom_at": "Γ", "distance_to_the_next_conduction_band_eV": 1.28, "hole_mass_mₑ": 1.6, "hole_masses_by_direction_mₑ": {"along b": 0.54, "at 2° from c": 32, "at 2° from the normal to the bc plane": "over 50"}, "hole_density_of_states_mass_mₑ": 5.4, "effective_density_of_valence_states_at_300_K_per_cm3": 3.1e+20, "valence_top_at": "zone-boundary point k = (0, 0, 0.5)", "distance_to_the_next_valence_band_eV": 0.3}, "ground_state": {"method": "r²SCAN+rVV10", "program": "dft", "energy_above_hull_meV_per_atom": 59, "magnetic_order": "none"}, "notes_on_the_results": {"notes": ["Holes, whose edge lies at the zone-boundary point k = (0, 0, 0.5): 0.54 mₑ along b, 31.9 at 2° from c and 1100 at 2° from the normal to the bc plane, with a harmonic mean of 1.59. Their density-of-states mass, with all bands and valleys, is 5.37 mₑ. At the edge's own wavevector, the next band lies 0.38 eV lower. Among the states within 0.1 eV of the edge, that vertical distance falls to about 0.30 eV."]}, "run_times": {"this_property": ["r²SCAN+rVV10 single point with band energies, 6 runs (14 atoms, 24 k-points): from 7 s (bands at 42 k-points) to 37 s (bands at 320 k-points) on 16 vCPUs, summing to 2.1 min.", "BoltzTraP2, band interpolation and Boltzmann transport (14 atoms, 4 bands, 484 irreducible k-points): 16 s on 4 vCPUs (AMD EPYC).", "Together these used 35 vCPU-minutes."]}}